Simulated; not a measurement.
{"formula": "MgCrSi2O6", "space_group": "Pbca", "property": "refractive index and optical absorption", "method": {"name": "r²SCAN+U by independent particles, moved to HSE06's gap, without excitons, local fields, phonons or spin–orbit coupling", "program": "dft", "known_error": "We have no test on magnets, and in our tests on 54 other crystals with direct gaps over 1.2 eV, it missed the refractive index measured below the gap by 3% on average."}, "notes": ["In a magnet one shift for all transitions is crude, and those within an ion's own shell, which colour many such crystals, are missing.", "The onsets share the error of HSE06's gap. In our tests on 44 magnetic insulators of 3d metals, HSE06 missed the measured gap, mostly an edge of absorption, by 0.7 eV on average, and was usually too wide.", "Coordinates of k are in the reciprocal axes of the conventional cell.", "The remaining notes are on the crystal's structure and ground state.", "In our tests on oxides, the gap in r²SCAN with a U missed measured ones by 0.5 eV on average, and was about as often too wide as too narrow.", "r²SCAN+U can choose the wrong magnetic order, or give one to a crystal that really has none."], "caution": "Some of these results are doubtful; see the notes after them.", "values": {"refractive_index_at_long_wavelengths": 1.68, "electronic_permittivity": 2.81, "refractive_index_at_589_nm": 1.69, "refractive_index_at_589_nm_by_polarisation": {"along a": 1.7, "along b": 1.7, "along c": 1.68}, "birefringence_at_long_wavelengths": 0.02, "birefringence_at_589_nm": 0.022, "abbe_number": 62, "onset_of_direct_absorption_at_1_per_μm_eV": 3.85, "onset_above_band_gap_eV": 0.01, "onset_of_direct_absorption_at_10_per_μm_eV": 7.25, "direct_absorption_at_589_nm_per_μm": 0, "efficiency_of_an_ideal_solar_cell_0.5_μm_thick_by_direct_absorption_percent": 0.1}, "structure": {"cell": {"a": 5.284, "b": 18.357, "c": 8.949}, "sites": [["Mg", "8c", 0.1086, 0.1256, 0.1538], ["Cr", "8c", 0.1181, 0.1241, 0.5177], ["Si", "8c", 0.0766, 0.7263, 0.6638], ["Si", "8c", 0.2291, 0.0228, 0.8391], ["O", "8c", 0.0712, 0.6866, 0.172], ["O", "8c", 0.0691, 0.6882, 0.5028], ["O", "8c", 0.0513, 0.549, 0.7197], ["O", "8c", 0.1469, 0.1937, 0.7252], ["O", "8c", 0.2073, 0.5647, 0.9922], ["O", "8c", 0.2259, 0.5658, 0.3412]], "relaxed_in": "r²SCAN+U (U = 1 eV on Cr)", "starting_structure": "a calculated one from the Materials Project"}, "ground_state": {"method": "r²SCAN+U", "program": "dft", "energy_above_hull_meV_per_atom": 38, "magnetic_order": "antiferromagnetic"}, "notes_on_the_results": {"notes": ["Every transition is moved up by 1.55 eV, which makes the least direct gap 3.84 eV, as in HSE06. That is also its band gap.", "The transition across r²SCAN+U's least direct gap, at a point near k = (0.38, 0.08, 0.04), is forbidden or nearly so: its Kane energy 2|p|²/m is under 0.01 eV. No transition at that point up to 3.0 eV higher has a mean Kane energy of 1 eV.", "Some polarisation reaches 1 per μm at 3.84 eV, but from 4.03 to 4.71 eV none does, and only at 4.76 eV do they all. By axis, it is first reached at 3.85 eV along a, 3.84 eV along b and 4.72 eV along c. In between, the strongest absorption falls back to 0.00 per μm, at 4.18 eV.", "Up to 11 eV, the mean ε₂, smoothed by 0.1 eV, has a peak of 2.4 at 9.6 eV.", "A weaker band lies below the main absorption, and the onset at 1 per μm may be either's.", "The remaining notes are on the crystal's structure and ground state.", "The lowest calculated mixture of competing phases rests on the fitted energy of Cr, with which that metal's compounds are usually off by 0.1 eV for each of its atoms, and seldom by over 0.3. Alloys and other metal-rich compounds of Cr are left out in r²SCAN+U, and one of them might lower the mixture."]}, "run_times": {"this_property": ["HSE06 single point with band energies (80 atoms, 6 k-points, bands at 8 k-points, spin-polarised): 4.2 min on 32 vCPUs (Intel Xeon).", "r²SCAN+U single point with independent-particle optics (80 atoms, 48 k-points, 24-point k-mesh for the optics, 515 bands, k·p interpolation between the k-points, spin-polarised): 3.1 min on 16 vCPUs (AMD EPYC).", "r²SCAN+U single point with independent-particle optics (80 atoms, 48 k-points, 1 k-point for the optics, 145 empty bands, spin-polarised): 8.1 min on 16 vCPUs (Intel Xeon).", "Together these used 5.2 vCPU-hours."]}}